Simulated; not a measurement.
{"formula": "LaYCu2O2S2", "space_group": "P4mm", "property": "lattice thermal conductivity", "of": {"temperature_K": 600}, "method": {"name": "the phonons' Boltzmann equation with three-phonon, four-phonon and isotope scattering, and wave-like tunnelling between branches, on forces from r²SCAN", "program": "The DFT code, phono3py 4.13 and FourPhonon 1.3, with our own scripts for the force constants", "known_error": "In our tests near 300 K, some in PBEsol, crystals that were too anharmonic for this method or had imaginary modes came out at 0.3 to 4 times the measured value."}, "notes": ["La and Y are ordered here on sites with like surroundings, over which a real sample may mix them at random. The conductivity is the ordered model's. Scattering by disorder is left out, so the disordered alloy's may be several times lower, above all where it mixes unlike masses.", "Wavevectors q are in the reciprocal axes of the conventional cell.", "The remaining notes are on the crystal's structure and ground state.", "r²SCAN binds monovalent Cu in oxides too weakly against divalent Cu and the metal, by about 0.1 eV for each Cu atom in our test against measurement. So it makes Cu₂O unstable against CuO and Cu, though the real one is stable.", "r²SCAN puts Cu's and Ag's filled d levels too high, so such a compound's gap is typically 0.6 to 1.1 eV too narrow, and can close."], "caution": "Some of these results are doubtful; see the notes after them.", "structure": {"cell": {"a": 3.898, "c": 8.435}, "sites": [["La", "1a", 0, 0, 0], ["Y", "1b", 0.5, 0.5, 0.285], ["Cu", "2c", 0.5, 0, 0.6387], ["O", "2c", 0.5, 0, 0.1568], ["S", "1a", 0, 0, 0.4778], ["S", "1b", 0.5, 0.5, 0.8089]], "relaxed_in": "r²SCAN", "starting_structure": "a calculated one from the Open Quantum Materials Database"}, "values": {"conductivity_W_per_m_K": null}, "ground_state": {"method": "r²SCAN", "program": "dft", "energy_above_hull_meV_per_atom": 29, "magnetic_order": "none"}, "notes_on_the_results": {"notes": ["The conductivity isn't settled, since at 600 K the calculated widths of its phonons are on average 32.1% of their frequencies, counting none as over 100%, and we trust this perturbation theory only up to 8%. Without four-phonon scattering, whose calculated rates are unsure once they are so high, the mean width would be 12.6%. The fitted force constants give no imaginary phonon.", "The solution itself came to 1.30 W/(m K), as a mean over directions. That and the figures below may be far off, and count as no values. In our tests, crystals that were too anharmonic mostly came out at 0.4 to 0.9 times their measured conductivities, but CuI at 4 times. The force constants were fitted to the forces in 140 randomly displaced supercells, with Born charges found by perturbation theory with r²SCAN.", "By direction, the solution came to 1.71 W/(m K) in the plane of a and b, and 0.49 along c.", "The heat capacity is 2.50 MJ/(m³ K). In displacements as large as classical thermal motion's, the cubic forces are 26% of the harmonic ones. The strongest bonds set that figure, which says little of a loosely held atom. Over all the modes, most of which carry little heat, the phonons' widths are on average 32.1% of their frequencies, and would be 12.6% without four-phonon scattering. Four-phonon collisions make 20% of the scattering of those that carry the heat.", "Half of the heat is carried by phonons below 373 cm⁻¹, and nine tenths below 493, in a spectrum that reaches 594. Half is carried by free paths of over 1.6 nm, in modes that hold 6.3% of the heat capacity. Half is carried by phonons that are faster than 3.0 km/s, and half by those that live longer than 0.44 ps. These medians follow whichever modes still carry the heat, so more scattering can raise them. Those figures are of the mean over directions. In the worst one, half of the heat is carried by modes that hold 0.08% of the heat capacity, and the carriers' velocities have a median component that way of 2.0 km/s, and their lifetimes a median of 3.4 ps. In the best, those are 4.4%, 2.4 km/s and 0.43 ps.", "By frequency, in steps of 100 cm⁻¹ from zero, the shares of the heat are 22, 15, 2, 26, 27 and 9%. By branch, counted from the lowest at each wavevector, the first 6 carry 6, 8, 6, 0, 1 and 0%, and the other 18 together 79%.", "These are the 8 modes with the largest shares of the heat on this mesh of 1,183 wavevectors, each with its number of equivalent wavevectors, its frequency, speed and lifetime, and their joint share: branch 3 at q = (1/13, 0, 0), ×4, 37 cm⁻¹, 5.1 km/s, 3.1 ps, 1.8%; branch 3 at q = (0, 0, 1/7), ×2, 25 cm⁻¹, 4.4 km/s, 10 ps, 1.7%; branch 2 at q = (1/13, 0, 1/7), ×8, 22 cm⁻¹, 2.5 km/s, 7.0 ps, 1.5%; branch 3 at q = (1/13, 0, 1/7), ×8, 41 cm⁻¹, 4.4 km/s, 2.0 ps, 1.3%; branch 21 at q = (1/13, 0, 1/7), ×8, 406 cm⁻¹, 11 km/s, 0.46 ps, 1.2%; branch 2 at q = (1/13, 0, 0), ×4, 18 cm⁻¹, 2.6 km/s, 6.9 ps, 1.0%; branch 21 at q = (2/13, 1/13, 3/7), ×16, 441 cm⁻¹, 6.7 km/s, 0.46 ps, 0.9%; branch 1 at q = (1/13, 0, 0), ×4, 14 cm⁻¹, 2.3 km/s, 7.1 ps, 0.8%. The modes nearest Γ also stand for the longer waves that the mesh misses, so their shares, and those of the lowest frequencies, depend on the mesh. The four-phonon rates are sampled at random, so the lifetime and share of a mode that is scattered mostly that way can be far off.", "It would be 42% higher without four-phonon scattering, the same with one isotope of each element, and 3% lower by relaxation times, which treat every collision as resisting the flow. The rise without four-phonon scattering is more than those collisions' share suggests, partly since it rests on modes with little other scattering, which are sampled coarsely. Tunnelling between modes gives 24% of it, or 0.31 W/(m K), which is left out of the shares of the heat above. Our own correction for the longest sound waves, which phono3py's mesh samples poorly, gives 3% of the conductivity. In grains of 100 nm, whose walls scatter every phonon, it is 1.27 W/(m K), or 98% as much. That includes 0.31 W/(m K) of tunnelling, which was calculated again with the walls' scattering added to the modes' widths. Of the heat in those grains, tunnelling aside, half is carried below 374 cm⁻¹ and nine tenths below 494, and the lowest three branches carry 18%. With tunnelling, the conductivity within such a grain is 1.67 W/(m K) along a, 1.67 along b and 0.46 along c. Tunnelling isn't calculated again for the mean values without four-phonon scattering and with one isotope of each element, but is held at 0.31 W/(m K).", "By the fitted force constants, the lowest optical mode at Γ is 56 cm⁻¹, moving the atoms mostly perpendicular to c, with 57% of its kinetic energy on Cu, 18% on Y and 17% on La; and the lowest mode of the waves that double the cell, at Z, is 28 cm⁻¹, moving the atoms mostly perpendicular to c, with 36% of its kinetic energy on La, 27% on Y and 22% on Cu. Under 40 cm⁻¹ the fit can be off by tens of cm⁻¹, and can hide a weak instability. A mode can be low because its atoms are heavy, so these shares needn't show which atom is held most loosely.", "At 600 K its phonons are strongly damped. Heat then also shifts their frequencies, which is left out, and can change the value by a third or more.", "A separate calculation of its harmonic spectrum, by frozen waves, found no imaginary mode at its own wavevectors."]}, "run_times": {"this_property": ["Drawing of randomly displaced supercells: 1 s on 4 vCPUs (AMD EPYC).", "r²SCAN single point, 128 runs: from 9 s (24 atoms, 12 k-points) to 40 s (40 atoms, 10 k-points) on 4 vCPUs (AMD EPYC), summing to 49 min.", "r²SCAN single point, 16 runs: from 10 s (40 atoms, 12 k-points) to 20 s (40 atoms, 3×3×3 k-mesh) on 16 vCPUs (AMD EPYC), summing to 3.8 min.", "r²SCAN DFPT permittivity and Born charges with their ground state (8 atoms, 128 k-points, further k-points of its own for the field's response): 66 s on 4 vCPUs (AMD EPYC).", "phono3py and FourPhonon, phonon Boltzmann transport with three-phonon scattering and randomly sampled four-phonon processes, after a fit of force constants to given forces (8 atoms, 1,183 three-phonon q-points): 2.4 min on 16 vCPUs (AMD EPYC).", "Together these used 5.0 vCPU-hours."]}}